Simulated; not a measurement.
{"material": "amorphous SiO₂/largely crystalline HfO₂ with an oxide layer of 75% Sc and 25% V", "family": "dipole layers between amorphous silica and largely crystalline hafnia", "design": {"dopant": "V", "codopant": "Sc", "share": 75}, "added_cations_1e14_per_cm2": {"Sc": 5.44, "V": 1.81}, "method": "Learned potentials made this structure. NEP89 quenched the two films, and PET-MAD relaxed them, and then, with every mass set to 25 u, melted the middle of the stack at 5000 K, held it at 3200 K for 4.5 ps, cooled it to 1400 K in 9 ps and then to 100 K, and relaxed it. r²SCAN at 500 eV (PAW, Γ point, dipole correction) then relaxed it for up to 12 steps, towards 0.12 eV/Å. Atoms tagged 0 stayed where the potentials put them, and those tagged 2 moved as one body. The undoped stacks' and crystalline oxides' values were calculated beforehand in the DFT code, with the same PAW files. A threshold shift is the vacuum step of a blank, which is the same stack with a layer of HfO₂, less this stack's.", "check_against_measurements": "This method missed its check: for six elements, differences between mean shifts were 0.32 V off, where 0.25 was allowed and predicting no change gives 0.44. That supports a large change's direction, and not its size. The other quantities are unchecked. Measured with Sc alone, in other stacks: −0.05 V for a whole film of its oxide, with fixed charge taken out (Adachi et al., ECS Transactions 11(4), 157, 2007). No measured shift was compared for V.", "limits": "There is no silicon channel, gate metal or fixed charge, and the layer was put at the interface by hand. The potentials have no explicit long-range electrostatics. PET-MAD's energies favour large dipoles more than r²SCAN's do, so it probably exaggerates differences between layers. The slab's free faces can set its gap. The melt's height is fixed by an assumed volume for each oxide, which the added thickness mostly repeats.", "note": "This is one small glass. Its step scatters from glass to glass by 0.6 to 1.2 V, depending on the layer, so only the mean of many is a prediction. A state's shares are as the DFT code divides it among the atoms, and another division would give other shares.", "zero_of_the_shifts": "The blank only adds HfO₂ to HfO₂, which should shift nothing, yet its vacuum step lies 0.26 ± 0.05 V from that of the stack with no layer, for an unknown cause. So the zero of these shifts is unsure by about that much, and those from the blank were mostly more negative than the measured ones. This layer's mean shift is negative from the blank and positive from the stack with no layer, so the calculation doesn't show which way it moves a threshold.", "threshold_shift_of_all_cells_V": {"mean": -0.195, "standard_error": 0.083, "cells": 126, "mean_from_the_stack_with_no_layer": 0.074}, "r2SCAN": {"vacuum_step_hafnia_less_silica_eV": -0.737, "slab_gap_eV": 2.314, "highest_filled_state_shares": {"O": 0.94, "Si": 0.0, "Hf": 0.04, "Sc": 0.02, "V": 0.0}, "lowest_empty_state_shares": {"O": 0.29, "Si": 0.01, "Hf": 0.01, "Sc": 0.01, "V": 0.68}, "threshold_shift_V": -1.19, "largest_force_left_eV_per_angstrom": 0.102, "dopants": {"Sc": {"effective_coordination_number": 4.77, "oxygen_bond_angstrom": 2.067, "share_of_its_oxygens_on_Si": 0.39, "share_of_its_oxygens_on_Hf": 0.68}, "V": {"effective_coordination_number": 3.8, "oxygen_bond_angstrom": 1.715, "share_of_its_oxygens_on_Si": 0.25, "share_of_its_oxygens_on_Hf": 0.62}}, "Si_O_Si_bridges": 42, "oxygens_on_one_Si": 12, "O_O_bonds": 0}, "structure_from_the_learned_potentials": {"cell_angstrom": [10.5, 10.5, 29.0], "elements": "O O O O Si O O Si Si Si O O Si O O O O Si Si O O O O O Si Si O Si O O O O O Si Si Si O Si Si Si Si O O O O O O Si O O O O O O O O O O Si Si Si O O Si O O Si O O O Si O O O O O Hf O O Hf O O O O Hf O O O O O O O Hf O Hf O Hf O O Hf O O Hf Hf Hf Hf O Hf Hf O O Hf O O Hf O O O O O O Hf Hf O Hf O O O O O Hf Hf Hf O O Hf O Hf O O Hf O O O Sc O O Sc O O O O Sc O O O V O Sc Sc O O O Sc V O", "tags": "1011010000011000100100010110010101111111100011011001010111101110100100012111122221221221111122111222111211122112121221212111211212122222122112221111111111111111111111", "positions_angstrom": [[4.0, 7.546, 11.318], [8.428, 9.501, 7.447], [1.219, 2.493, 9.66], [3.327, 5.535, 12.726], [6.46, 1.243, 5.97], [0.446, 8.011, 9.766], [7.334, 5.438, 5.688], [0.918, 10.482, 6.485], [5.293, 10.36, 8.215], [8.407, 6.592, 6.146], [3.147, 2.494, 6.054], [8.816, 4.852, 12.738], [7.761, 8.242, 11.296], [2.041, 4.934, 6.024], [6.105, 4.55, 7.937], [6.341, 0.931, 7.563], [5.282, 10.494, 9.814], [0.314, 2.493, 8.297], [7.405, 8.448, 8.142], [2.095, 9.947, 10.219], [0.814, 1.424, 7.207], [8.409, 8.034, 5.315], [5.873, 8.886, 7.754], [4.579, 5.591, 9.831], [0.693, 5.272, 6.892], [6.31, 0.327, 11.023], [3.633, 2.929, 12.432], [3.574, 0.929, 6.099], [9.287, 2.164, 8.69], [1.275, 3.738, 12.05], [3.861, 0.274, 7.574], [9.876, 9.283, 18.47], [2.281, 0.068, 5.587], [1.653, 8.873, 9.078], [2.166, 10.134, 11.851], [5.106, 2.898, 11.762], [5.046, 2.977, 10.082], [0.634, 6.412, 9.676], [8.602, 2.377, 10.166], [8.501, 5.242, 11.179], [9.27, 1.309, 15.55], [7.872, 6.982, 7.638], [10.147, 10.115, 5.536], [5.003, 0.852, 5.301], [5.652, 1.368, 12.122], [2.987, 7.886, 8.917], [0.218, 3.897, 7.556], [2.61, 4.113, 12.943], [1.483, 1.1, 12.036], [9.927, 5.966, 6.12], [1.153, 6.205, 8.119], [7.395, 6.538, 11.305], [7.592, 0.254, 5.31], [1.399, 8.941, 12.705], [3.555, 4.084, 8.064], [7.541, 1.188, 10.4], [3.629, 10.022, 12.583], [9.816, 5.72, 10.324], [0.859, 2.384, 11.266], [6.264, 4.364, 6.306], [3.388, 6.758, 10.059], [9.018, 8.401, 12.234], [1.993, 5.989, 10.446], [4.898, 4.13, 8.978], [9.746, 2.227, 11.304], [6.743, 2.852, 5.856], [3.355, 4.049, 6.439], [9.86, 10.432, 14.988], [0.94, 9.397, 7.689], [4.732, 4.597, 5.75], [8.635, 9.6, 5.838], [7.761, 8.518, 9.705], [4.633, 9.523, 21.884], [8.356, 7.742, 20.074], [7.826, 3.372, 17.706], [8.672, 4.145, 20.037], [6.177, 2.442, 16.434], [7.402, 0.776, 23.644], [2.104, 9.521, 21.678], [0.862, 2.523, 23.266], [7.401, 7.779, 23.655], [9.245, 2.38, 14.216], [7.401, 4.272, 23.65], [4.958, 4.277, 23.692], [4.31, 0.397, 18.432], [4.958, 7.771, 23.695], [4.637, 2.525, 21.879], [1.144, 7.188, 17.205], [5.126, 8.033, 16.649], [3.404, 6.524, 18.203], [5.93, 9.748, 18.853], [9.626, 4.683, 15.537], [6.107, 2.524, 23.273], [9.88, 9.522, 21.887], [4.79, 5.073, 18.603], [7.783, 8.781, 17.179], [7.259, 2.672, 19.585], [4.96, 0.775, 23.695], [7.353, 6.032, 21.695], [6.105, 9.523, 23.276], [4.531, 2.153, 15.136], [6.111, 4.326, 19.92], [9.833, 3.891, 17.625], [0.856, 6.024, 23.269], [1.93, 2.371, 19.559], [9.67, 7.769, 17.18], [8.263, 0.868, 19.956], [3.519, 7.773, 22.164], [6.101, 6.024, 23.276], [4.778, 4.076, 16.897], [0.613, 3.938, 19.222], [8.766, 7.775, 22.177], [10.043, 7.486, 15.192], [7.351, 9.525, 21.691], [7.687, 5.89, 19.57], [4.636, 6.025, 21.876], [10.214, 4.277, 23.697], [9.247, 5.975, 18.036], [2.155, 7.776, 23.642], [1.423, 4.61, 17.016], [9.882, 6.027, 21.883], [1.666, 5.838, 19.035], [7.844, 9.532, 19.306], [3.482, 0.959, 20.114], [3.522, 4.274, 22.161], [6.223, 6.425, 18.455], [6.348, 9.472, 14.754], [2.108, 2.526, 21.678], [2.796, 9.488, 18.107], [2.155, 4.27, 23.635], [3.061, 8.02, 16.711], [3.524, 0.774, 22.161], [8.77, 4.275, 22.176], [10.215, 0.775, 23.695], [9.884, 2.527, 21.883], [0.86, 9.521, 23.268], [5.749, 1.974, 18.4], [8.772, 0.774, 22.173], [2.155, 0.771, 23.632], [0.738, 0.913, 19.696], [3.41, 7.907, 13.409], [2.106, 6.03, 21.682], [10.213, 7.772, 23.699], [7.357, 2.529, 21.689], [3.064, 3.246, 16.184], [2.537, 6.935, 14.99], [5.954, 4.136, 12.27], [10.137, 8.896, 13.774], [10.116, 2.139, 16.674], [7.999, 3.905, 10.369], [7.142, 3.797, 14.969], [5.239, 0.29, 16.514], [1.139, 9.474, 19.558], [6.689, 9.424, 11.757], [7.705, 1.204, 15.985], [3.413, 9.292, 15.051], [6.236, 9.26, 16.393], [1.11, 7.492, 19.832], [4.627, 0.239, 14.359], [5.296, 6.019, 12.138], [5.209, 7.268, 13.592], [3.19, 4.409, 19.825], [2.914, 1.991, 17.764], [1.02, 5.763, 15.458], [8.643, 3.981, 14.296], [2.121, 4.05, 14.505]]}, "structure_after_r2SCAN": {"cell_angstrom": [10.5, 10.5, 29.0], "elements": "O O O O Si O O Si Si Si O O Si O O O O Si Si O O O O O Si Si O Si O O O O O Si Si Si O Si Si Si Si O O O O O O Si O O O O O O O O O O Si Si Si O O Si O O Si O O O Si O O O O O Hf O O Hf O O O O Hf O O O O O O O Hf O Hf O Hf O O Hf O O Hf Hf Hf Hf O Hf Hf O O Hf O O Hf O O O O O O Hf Hf O Hf O O O O O Hf Hf Hf O O Hf O Hf O O Hf O O O Sc O O Sc O O O O Sc O O O V O Sc Sc O O O Sc V O", "tags": "1011010000011000100100010110010101111111100011011001010111101110100100012111122221221221111122111222111211122112121221212111211212122222122112221111111111111111111111", "positions_angstrom": [[4.11, 7.59, 11.21], [8.428, 9.501, 7.447], [1.247, 2.477, 9.626], [3.427, 5.525, 12.558], [6.46, 1.243, 5.97], [0.507, 8.046, 9.772], [7.334, 5.438, 5.688], [0.918, 10.482, 6.485], [5.293, 10.36, 8.215], [8.407, 6.592, 6.146], [3.147, 2.494, 6.054], [8.994, 4.889, 12.636], [7.803, 8.246, 11.277], [2.041, 4.934, 6.024], [6.105, 4.55, 7.937], [6.341, 0.931, 7.563], [5.3, 10.498, 9.809], [0.314, 2.493, 8.297], [7.405, 8.448, 8.142], [2.174, 10.006, 10.119], [0.814, 1.424, 7.207], [8.409, 8.034, 5.315], [5.873, 8.886, 7.754], [4.606, 5.587, 9.799], [0.693, 5.272, 6.892], [6.353, 0.318, 10.995], [3.671, 2.905, 12.302], [3.574, 0.929, 6.099], [9.287, 2.164, 8.69], [1.328, 3.759, 11.946], [3.861, 0.274, 7.574], [10.176, 9.334, 18.191], [2.281, 0.068, 5.587], [1.7, 8.892, 9.046], [2.271, 10.175, 11.749], [5.17, 2.886, 11.72], [5.101, 2.957, 10.043], [0.678, 6.448, 9.666], [8.619, 2.388, 10.158], [8.566, 5.26, 11.116], [9.558, 1.306, 15.418], [7.872, 6.982, 7.638], [10.147, 10.115, 5.536], [5.003, 0.852, 5.301], [5.728, 1.364, 12.106], [3.018, 7.891, 8.853], [0.218, 3.897, 7.556], [2.69, 4.122, 12.789], [1.513, 1.096, 11.986], [9.927, 5.966, 6.12], [1.153, 6.205, 8.119], [7.456, 6.538, 11.258], [7.592, 0.254, 5.31], [1.55, 8.932, 12.562], [3.555, 4.084, 8.064], [7.573, 1.187, 10.378], [3.748, 10.087, 12.421], [9.855, 5.744, 10.25], [0.886, 2.382, 11.226], [6.264, 4.364, 6.306], [3.438, 6.78, 10.008], [9.092, 8.4, 12.163], [2.044, 6.037, 10.427], [4.898, 4.13, 8.978], [9.773, 2.244, 11.281], [6.743, 2.852, 5.856], [3.355, 4.049, 6.439], [10.171, 10.43, 14.863], [0.94, 9.397, 7.689], [4.732, 4.597, 5.75], [8.635, 9.6, 5.838], [7.776, 8.528, 9.691], [5.024, 9.496, 21.514], [8.677, 7.713, 19.702], [8.052, 3.384, 17.402], [9.019, 4.084, 19.611], [6.436, 2.435, 16.151], [7.793, 0.75, 23.274], [2.495, 9.494, 21.308], [1.253, 2.496, 22.896], [7.793, 7.752, 23.286], [9.545, 2.377, 14.091], [7.793, 4.245, 23.28], [5.35, 4.25, 23.323], [4.582, 0.375, 18.078], [5.35, 7.744, 23.325], [5.029, 2.498, 21.509], [1.434, 7.193, 16.998], [5.403, 8.072, 16.407], [3.715, 6.526, 18.018], [6.272, 9.77, 18.424], [9.866, 4.665, 15.403], [6.498, 2.497, 22.903], [10.272, 9.496, 21.517], [5.105, 5.057, 18.304], [8.105, 8.745, 16.868], [7.518, 2.636, 19.247], [5.351, 0.749, 23.325], [7.744, 6.005, 21.325], [6.497, 9.496, 22.906], [4.756, 2.178, 14.847], [6.444, 4.331, 19.623], [10.094, 3.884, 17.518], [1.248, 5.997, 22.899], [2.258, 2.35, 19.237], [9.974, 7.76, 16.978], [8.579, 0.867, 19.595], [3.91, 7.747, 21.794], [6.493, 5.998, 22.906], [5.04, 4.08, 16.6], [0.96, 3.949, 19.078], [9.157, 7.748, 21.807], [10.309, 7.462, 15.003], [7.743, 9.498, 21.321], [7.984, 5.862, 19.219], [5.027, 5.999, 21.506], [10.605, 4.25, 23.327], [9.55, 5.946, 17.764], [2.546, 7.75, 23.272], [1.706, 4.619, 16.874], [10.273, 6.0, 21.513], [1.99, 5.811, 18.872], [8.177, 9.528, 18.978], [3.833, 0.95, 19.77], [3.913, 4.248, 21.791], [6.529, 6.408, 18.111], [6.617, 9.474, 14.522], [2.5, 2.499, 21.308], [3.077, 9.46, 17.87], [2.546, 4.244, 23.265], [3.339, 7.978, 16.517], [3.915, 0.747, 21.791], [9.161, 4.249, 21.806], [10.606, 0.748, 23.326], [10.276, 2.5, 21.513], [1.252, 9.494, 22.898], [5.978, 1.992, 18.113], [9.163, 0.748, 21.803], [2.546, 0.745, 23.262], [1.057, 0.913, 19.439], [3.554, 7.948, 13.272], [2.497, 6.003, 21.312], [10.604, 7.745, 23.33], [7.748, 2.503, 21.319], [3.331, 3.239, 15.918], [2.793, 6.899, 14.829], [6.027, 4.112, 12.226], [10.301, 8.895, 13.637], [10.385, 2.127, 16.56], [8.034, 3.924, 10.327], [7.387, 3.764, 14.747], [5.503, 0.332, 16.189], [1.442, 9.468, 19.286], [6.737, 9.428, 11.735], [7.982, 1.169, 15.797], [3.63, 9.3, 14.874], [6.535, 9.277, 16.168], [1.334, 7.486, 19.578], [4.864, 0.252, 14.14], [5.386, 5.999, 12.043], [5.35, 7.28, 13.453], [3.562, 4.346, 19.537], [3.195, 1.93, 17.426], [1.246, 5.76, 15.313], [8.914, 3.968, 14.158], [2.246, 4.062, 14.351]]}, "run_times": ["melt and quench of 2 cells with the learned potential PET-MAD, 64 runs (166 atoms): 2,687 to 6,491 s each on 4 vCPUs (AMD EPYC, Intel Xeon).", "r²SCAN relaxation, 128 runs (166 atoms): 112 to 1,077 s each on 16 vCPUs (AMD EPYC, Intel Xeon).", "HSE06 single point, 4 runs (166 atoms): 555 to 1,062 s each on 16 vCPUs (AMD EPYC, Intel Xeon)."]}